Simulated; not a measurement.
{"formula": "Ta4NbGeB2", "space_group": "I4/mcm", "property": "plasma frequency and Fermi velocity", "method": {"name": "r²SCAN", "program": "The DFT code and BoltzTraP2 26.3.1", "known_error": "In our tests on 28 metals, its plasma frequencies missed the measured ones by 13% in the median and were mostly too high, most of all in the magnets Fe and FeSn, at 1.7 and 2.6 times the measured."}, "notes": ["BoltzTraP2 interpolated the bands from 288 irreducible k-points. The sums over the Fermi surface are at 300 K, without spin–orbit coupling. The plasma frequency is Drude's, unscreened. All electrons are taken to have one mean free path λ, which isn't calculated. Correlations that make electrons heavier are left out."], "values": {"plasma_frequency_eV": 3.48, "rms_fermi_velocity_1e5_m_per_s": 4.86, "resistivity_times_mean_free_path_1e-16_ohm_m2": 20.5, "lowest_plasma_frequency_eV": 3.34, "highest_plasma_frequency_eV": 3.54, "resistivity_times_mean_free_path_along_best_axis_1e-16_ohm_m2": 19.3, "resistivity_times_mean_free_path_along_worst_axis_1e-16_ohm_m2": 23.5}, "structure": {"cell": {"a": 6.256, "c": 11.605}, "sites": [["Ta", "16l", 0.1668, 0.6668, 0.1368], ["Nb", "4c", 0, 0, 0], ["Ge", "4a", 0, 0, 0.25], ["B", "8h", 0.3828, 0.8828, 0]], "relaxed_in": "r²SCAN", "starting_structure": "a calculated one, made by putting other elements into a structure from the Materials Project or the Crystallography Open Database and relaxing it with the learned potential PET-OMat"}, "ground_state": {"method": "r²SCAN", "program": "dft", "energy_above_hull_meV_per_atom": 2, "magnetic_order": "none"}, "notes_on_the_results": {"notes": ["The plasma frequency is 3.54 eV in the ab plane and 3.34 along c, with a root mean square of 3.48. On their own k-mesh, these sums have 0.28 states per eV and atom at the Fermi level.", "The resistivity times λ is 19.3 × 10⁻¹⁶ Ω m² in the ab plane and 23.5 along c, with a harmonic mean of 20.5."]}, "run_times": {"this_property": ["r²SCAN single point with band energies, 5 runs (16 atoms, 200 k-points): from 10 s (bands at 46 k-points) to 42 s (bands at 320 k-points) on 16 vCPUs, summing to 1.9 min.", "BoltzTraP2, band interpolation and Boltzmann transport, 3 runs (16 atoms, 7 bands): from 3 s (100 irreducible k-points) to 4 s (46 irreducible k-points) on 4 vCPUs (Intel Xeon), summing to 10 s.", "Together these used 30 vCPU-minutes."]}}